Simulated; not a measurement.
{"formula": "AuAs2", "space_group": "C2/c", "property": "optical response and colour of a metal", "method": {"name": "r²SCAN", "program": "dft", "known_error": "In our tests on 21 metals, its reflectance near 633 nm missed the measured one by 4 percentage points in the median, but by 19 to 28 in copper, TiN and AuAl₂, and in an earlier test by 38 in VN."}, "notes": ["The spectrum is that of independent particles, without local fields or spin–orbit coupling. The free electrons' damping isn't calculated, but taken as 0.1 eV. The transitions between bands are smeared by 0.1 eV, and their lifetimes, which would smooth peaks and dips, are left out.", "A reflectance is a flat surface's at normal incidence, and the colour is that of its mirror reflection in daylight. They and ε are means over polarisations. The film is free-standing and has that mean ε, and the sunlight is AM1.5G. The sphere is far smaller than the wavelength, and a value for a range is a mean over photon energy.", "r²SCAN puts the filled d bands of Au too high, so any transitions from them begin too low, in a true metal by some tenths of an eV.", "The lowest plasmon is taken as the first energy at which ε₁ rises through zero with an ε₂ under 2, or under 5 if that zero is sharp. The strongest peak of energy loss can lie far higher. Over 8 eV ε₁ often grazes zero, so the plasmon can be many eV wide, and another zero could have counted. Its energy hasn't been tested against measurement."], "structure": {"cell": {"a": 7.294, "b": 6.533, "c": 6.556, "beta": 122.91}, "sites": [["Au", "4c", 0.25, 0.25, 0], ["As", "8f", 0.1979, 0.1185, 0.3389]], "relaxed_in": "r²SCAN", "starting_structure": "a calculated one, made by putting other elements into a structure from the Materials Project or the Crystallography Open Database and relaxing it with the learned potential PET-OMat"}, "values": {"unscreened_plasma_energy_of_free_electrons_eV": 4.54, "least_unscreened_plasma_energy_over_polarisations_eV": 2.39, "polarisation_of_plasmon_and_onset": "in the direction in which the crystal conducts best", "lowest_plasmon_eV": 16.5, "interband_onset_eV": null, "reflectance_percent": {"450 nm": 48, "550 nm": 47, "633 nm": 44, "650 nm": 43}, "permittivity_at_633_nm": {"ε1": 13, "ε2": 15}, "interband_ε2": {"0.5 eV": 25, "0.75 eV": 17, "1 eV": 13, "1.25 eV": 8.3, "1.5 eV": 7.6, "2 eV": 16, "3 eV": 17, "5 eV": 9.1}, "colour_CIELAB": {"L*": 74, "a*": -1, "b*": -2, "C*": 2}, "sunlight_absorbed_by_an_opaque_piece_percent": 51, "daylight_through_a_10_nm_film_percent": 26, "width_of_hyperbolic_range_eV": 0.29, "absorption_of_a_small_sphere_in_water_um2_per_um3": {"400 to 700 nm": 10, "700 to 1350 nm": 6.9}, "mean_interband_ε2_from_800_to_2500_nm": 13}, "ground_state": {"method": "r²SCAN", "program": "dft", "energy_above_hull_meV_per_atom": 5, "magnetic_order": "none"}, "notes_on_the_results": {"notes": ["The free electrons' plasma energy is 4.54 eV (5.7 along c, 4.9 along b and 2.4 perpendicular to the bc plane). The plasmon is given for light polarised in the direction in which the crystal conducts best. That polarisation's ε₁ first rises through zero at 1.51 eV, but with an ε₂ of 9.6 that is too damped to count as a plasmon. The lowest zero that is sharp, or has little loss, is the plasmon at 16.50 eV.", "Up to 8 eV, the mean ε₂ of the transitions between bands has a local peak of 17 at 2.9 eV. For light polarised in the direction in which the crystal conducts best, the ε₂ of the transitions between bands is already over 1 at 0.3 eV, the lowest energy that is looked at, so no onset is given. A clear window, in which it stays under 1 just above the plasmon, is looked for only where the plasmon lies under 5 eV.", "At 633 nm, depending on the polarisation, the reflectance runs from 39 to 48%, a contrast of 9 points.", "Between 0.5 and 5 eV, a small sphere of it in water absorbs with its most prominent peak at 1.42 eV, where its cross-section for each volume is 9.7 μm² per μm³ and ε is −2.4 + 9.8i for the polarisation that absorbs most. By 5 eV that cross-section has risen further, to 59. The sphere's plasmon needs ε₁ near −3.5 and a small ε₂.", "From 0.90 eV to 1.19 eV the crystal is hyperbolic: ε₁ is negative for one polarisation and positive for another, and in both larger in size than ε₂. The loss matters least at 0.99 eV, where ε is −23 + 17i along c and 7.3 + 5.2i perpendicular to the bc plane. Its lower end is set by the positive ε₁, and just beyond it ε is 5.9 + 5.9i perpendicular to the bc plane. Its upper end is set by the negative ε₁, and just beyond it ε is −12 + 12i along c."]}, "run_times": {"this_property": ["r²SCAN single point with independent-particle optics (6 atoms, 504 k-points, 252-point k-mesh for the optics, 88 bands, k·p interpolation between the k-points): 72 s on 4 vCPUs (AMD EPYC)."]}}